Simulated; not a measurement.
{"formula": "Ni5GaAs2", "space_group": "Immm", "property": "orbital make-up of the electronic states", "method": {"name": "r²SCAN, with Löwdin's projections of the states", "program": "our DFT code", "known_error": "In our tests on 61 crystals, our DFT code and VASP agreed within 0.05 eV on a centre and 1 point on a share nine times in ten, but another choice of orbitals often changes a share by 10 to 60% of itself, and typically moves a centre by 0.1 eV, or by 0.3 for an early metal's d and 0.7 for a metal's p."}, "notes": ["Our DFT code projects the states on free atoms' orbitals, made orthogonal by Löwdin's method, and our own script averages over energy, so counts and shares are approximate.", "A shell's centre is the mean energy of the middle 80% of its filled states, over all its element's atoms, and its marks are the means around their 10% and 90% points. Its count includes its share of the bonds, so a formally empty shell has one too.", "Energies are from the Fermi level, and states are counted down to −12 eV, or −17 for Ga 4s, Ga 4p, As 4s and As 4p. A shell may have gaps between its marks, so its centre is a mean and needn't be a level. Weight in a distant band can pull a mark far out, and the centre too.", "Densities of states are of both spins, and are converged to about 5%, except beside narrow peaks and in dips. Those at the Fermi level are averaged over about 0.1 eV, so beside a steep edge they take in its tail.", "The rest of the states lies in shells that aren't named, such as most elements' outer s, or in no orbital, as between the atoms. Most metals' empty p shells aren't projected on, so their neighbours' counts and shares take in part of that weight."], "structure": {"cell": {"a": 3.617, "b": 5.02, "c": 11.111}, "sites": [["Ni", "2a", 0, 0, 0], ["Ni", "8l", 0, 0.2513, 0.3841], ["Ga", "2d", 0.5, 0, 0.5], ["As", "4i", 0, 0, 0.2083]], "relaxed_in": "r²SCAN", "starting_structure": "a calculated one from the Alexandria database"}, "values": {"filled_shells": {"Ni 3d": {"electrons_per_atom": 8.9, "centre_eV": -2.14, "lower_mark_eV": -4.1, "upper_mark_eV": -0.8}, "Ga 4s": {"electrons_per_atom": 1.4, "centre_eV": -7.27, "lower_mark_eV": -9.1, "upper_mark_eV": -3.0}, "Ga 4p": {"electrons_per_atom": 2.4, "centre_eV": -4.0, "lower_mark_eV": -8.2, "upper_mark_eV": -1.4}, "As 4s": {"electrons_per_atom": 1.7, "centre_eV": -12.18, "lower_mark_eV": -13.8, "upper_mark_eV": -6.3}, "As 4p": {"electrons_per_atom": 3.6, "centre_eV": -4.87, "lower_mark_eV": -7.2, "upper_mark_eV": -1.7}}, "states_at_the_fermi_level_per_eV_per_atom": 0.68, "mean_states_per_eV_per_atom_in_ranges_from_the_fermi_level": {"−1.5 to 0 eV": 1.31, "−0.3 to 0 eV": 0.67, "0 to 0.3 eV": 0.52, "0 to 1.5 eV": 0.4}, "shares_at_the_fermi_level_percent": {"Ni 3d": 72, "As 4p": 16, "Ga 4p": 4, "As 4s": 2, "Ga 4s": 1, "the rest": 5}, "states_at_the_fermi_level_per_eV_per_atom_of_its_element": {"Ni 3d": 0.78, "Ga 4s": 0.08, "Ga 4p": 0.23, "As 4s": 0.063, "As 4p": 0.43}}, "ground_state": {"method": "r²SCAN", "program": "our DFT code", "energy_above_hull_meV_per_atom": 42, "magnetic_order": "none"}, "notes_on_the_results": {"notes": ["Within 1.5 eV of the Fermi level the density of states, per eV and atom and averaged over about 0.1 eV, is highest (2.65) at −1.10 eV. It stays above half of that from −2.12 to −0.88 eV, which reaches beyond those 1.5 eV. Within 1.5 eV of the Fermi level it is lowest (0.26) at +1.20 eV."]}, "run_times": {"this_property": ["Our DFT code, r²SCAN single point with density of states (8 atoms, 10×10×10 k-mesh, 19×19×19 k-mesh for the density of states): 51 s on 16 vCPUs (Intel Xeon)."]}}